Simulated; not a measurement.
{"material": "amorphous In₄₈Zn₂₆Zr₂₆ oxide", "nominal_atomic_percent": {"In": 19.2, "O": 60.0, "Zn": 10.4, "Zr": 10.4}, "how_its_cells_were_made": "The learned potential PET-MAD-S 1.6 cooled 6 melts of about 102 atoms (starting temperature 3500 to 4300 K) at 78 to 95 K/ps, with its pressure corrected to DFT's, to 45% of their starting temperature, and then to 300 K in a few ps. VASP, in r²SCAN+rVV10 without spin, then relaxed each glass's atoms and volume at 0 K. Springs kept the hot anions from pairing. So fast a quench leaves more disorder than a real glass has, and the composition may really crystallise or unmix.", "cell": "Number 6 of 6. One cell's values scatter about the glass's.", "atoms_in_the_cell": {"In": 20, "O": 63, "Zn": 11, "Zr": 11}, "structure": {"method": "A learned potential's quench, last relaxed in r²SCAN+rVV10 by our DFT code.", "cubic_cell_side_angstrom": 11.108, "positions_angstrom": {"In": [[10.18, 3.16, 4.58], [9.65, 0.07, 3.38], [9.79, 9.24, 9.42], [9.22, 3.1, 8.41], [8.97, 6.15, 2.68], [4.15, 5.64, 0.31], [6.71, 1.15, 9.02], [4.13, 6.58, 4.98], [6.51, 9.15, 3.43], [1.93, 0.86, 3.01], [10.35, 5.54, 6.66], [7.68, 0.74, 5.69], [9.29, 8.72, 5.79], [4.53, 3.45, 3.96], [0.97, 0.92, 10.22], [0.44, 11.1, 6.18], [3.45, 8.58, 2.12], [1.28, 7.96, 7.08], [7.91, 10.93, 0.74], [4.03, 7.19, 8.61]], "O": [[10.63, 9.32, 7.5], [4.96, 10.16, 2.34], [4.74, 8.54, 4.58], [0.63, 6.24, 8.03], [3.09, 0.63, 9.91], [3.37, 9.28, 0.09], [5.36, 10.62, 9.32], [2.36, 6.65, 3.87], [2.98, 4.15, 8.26], [2.5, 4.88, 1.41], [0.73, 4.34, 5.16], [8.36, 3.19, 1.29], [1.85, 2.94, 10.27], [8.34, 6.92, 6.49], [1.48, 9.36, 5.52], [5.0, 2.05, 7.96], [10.94, 7.29, 5.52], [2.59, 6.39, 10.1], [8.57, 6.3, 0.7], [8.63, 1.86, 4.16], [9.58, 10.84, 5.59], [4.43, 3.42, 10.93], [2.51, 8.72, 8.71], [7.57, 10.82, 2.82], [5.8, 2.64, 2.52], [6.45, 9.26, 0.39], [8.94, 5.28, 8.7], [5.79, 1.46, 5.12], [6.17, 5.13, 0.94], [1.94, 1.26, 6.89], [9.09, 3.91, 6.31], [10.91, 4.49, 10.81], [10.82, 7.59, 10.23], [0.19, 3.65, 7.93], [8.39, 4.66, 3.94], [0.28, 1.14, 4.27], [3.62, 3.32, 5.82], [9.69, 0.72, 1.38], [8.03, 7.8, 9.64], [7.4, 7.53, 2.62], [6.29, 1.11, 0.17], [3.67, 1.1, 1.5], [5.88, 8.07, 7.86], [2.05, 9.81, 3.12], [8.12, 1.44, 7.56], [10.07, 9.09, 3.61], [3.51, 0.68, 4.36], [0.47, 10.07, 10.3], [5.51, 5.18, 4.48], [7.24, 9.67, 5.45], [3.21, 6.89, 6.75], [1.05, 1.64, 1.2], [4.15, 10.4, 6.72], [2.6, 3.09, 3.13], [7.39, 3.08, 9.69], [1.46, 7.92, 1.55], [10.88, 3.67, 2.58], [4.8, 7.18, 1.59], [8.23, 10.59, 9.77], [5.56, 6.48, 9.89], [10.98, 6.36, 2.96], [6.24, 5.08, 7.2], [10.22, 1.92, 9.99]], "Zn": [[3.59, 2.49, 9.28], [4.68, 4.09, 7.34], [3.25, 9.86, 4.87], [7.59, 3.08, 3.11], [7.35, 4.98, 5.56], [1.71, 3.36, 6.65], [9.75, 6.0, 10.36], [3.51, 10.36, 8.58], [6.68, 9.22, 9.43], [5.63, 9.16, 6.37], [5.26, 0.8, 3.16]], "Zr": [[7.33, 6.44, 8.23], [10.25, 2.74, 0.8], [1.52, 8.28, 10.69], [0.72, 8.16, 3.63], [6.54, 3.27, 0.37], [1.33, 4.94, 3.15], [4.02, 1.28, 6.28], [2.79, 2.87, 0.98], [1.24, 4.75, 9.34], [6.76, 7.18, 0.61], [4.62, 10.83, 0.26]]}}, "density": {"method": "The volume that VASP's r²SCAN+rVV10 gave after the learned potential's quench.", "known_error": "It was 4% from the measured density (root mean square) in 45 oxide glasses and dense films.", "g_per_cm3": 6.09}, "thermal_conductivity": {"method": "Calculated by the harmonic theory of Allen and Feldman, in r²SCAN+rVV10 without spin, by our plane-wave PAW DFT code. That relaxed the cell's atoms again at its volume, to 0.003 eV/Å, and found its force constants by perturbation theory, at 500 eV and Γ. They were interpolated to 4×4×4 wavevectors, with the long-ranged forces of the Born charges. A mode's diffusivity sums its couplings to the others by the heat flux, and we gave that sum's delta function a Gaussian's standard deviation of 0.92 meV, which is four spacings of the lower half of the modes. The modes have Bose–Einstein statistics, and the structure is frozen at every temperature. Anharmonicity, the long free paths of sound waves, any electrons' heat and a film's interfaces are left out.", "known_error": "It usually reads low, and it failed its check on films. For about 55 bulk oxide glasses at room temperature, it gave a median 0.8 of the measured value, and 0.65 to 1.1 for eight in ten. About a quarter of those were measured as diffusivities, which we multiplied by our own heat capacities. For 19 oxide and nitride films the median was 0.8 too, but that range was 0.5 to 1.6, and it predicted the changes between one laboratory's films no better than assuming none. In–Zn and In–Ga–Zn oxides read 0.45 to 0.75, and no oxide of Hf or Zr could be checked. Other temperatures are nearly unchecked, and the cold values can be much lower still, as Si₃N₄'s was at 100 K.", "at_300_k_w_per_m_k": 0.865, "along_x_y_and_z_at_300_k_w_per_m_k": [0.913, 0.831, 0.85], "by_temperature_w_per_m_k": {"100 K": 0.467, "150 K": 0.628, "200 K": 0.739, "250 K": 0.813, "300 K": 0.865, "400 K": 0.926, "500 K": 0.959, "600 K": 0.979}}, "dielectric_response": {"method": "Perturbation theory in r²SCAN+rVV10 by our DFT code, on a shifted 2×2×2 mesh, with the ions' part from the harmonic modes at Γ. One soft mode can dominate that part in a cell.", "known_error": "These weren't themselves checked against measurements. In 356 oxide cells both constants were a median 2% above those of a method in VASP, whose static constant erred by about 25% against measured oxides. That one was 1.6 to 1.8 times too high for five of nine films with much La or Zr, and only 0.4 to 0.6 of the four highest measured constants, those of Nb₂O₅, SrTa₂O₆, LaLuO₃ and a bismuth borate.", "electronic_dielectric_constant": 4.44, "static_dielectric_constant": 18.2, "mean_born_charges_e": {"In": 3.27, "O": -2.32, "Zn": 2.15, "Zr": 5.19}}, "run_times": ["r²SCAN+rVV10 relaxation, perturbation theory with a field and Allen–Feldman sums in our DFT code (105 atoms): 660 s on 16 vCPUs (AMD EPYC)."]}